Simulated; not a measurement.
{"title": "On α-cristobalite SiO₂(101) with 4.9 F per nm², SOCl₂ hands one Cl to one Si atom, and leaves with one of the surface's halogen atoms", "sort": "barrier of a ligand exchange", "process": "A model of a step in thermal atomic layer etching. Materials and reagents are varied systematically, so this pair needn't be a known or workable etch.", "equation": "F* + SOCl₂ → Cl* + SOFCl", "notation": "A star marks what is bound to the surface. Each gas is the one written molecule, though some would condense or form dimers, as those of Al and Ga do strongly.", "surface": "α-cristobalite SiO₂(101) with 4.9 F per nm². The reacting atom is one of the top Si atoms, chosen for its bonds to F. It starts with 3 O and 1 F as neighbours, of which 1 F is terminal. Only paths that hand the ligand to that atom were searched.", "series": [{"series": "On fluorides and fluorinated surfaces, SOCl₂ hands one Cl to a metal atom, and leaves with one of the surface's halogen atoms", "what_changes": "the surface", "here": "α-cristobalite SiO₂(101) with 4.9 F per nm²"}, {"series": "On α-cristobalite SiO₂(101) with 4.9 F per nm², a reagent hands one Cl to one Si atom, and leaves with one of the surface's halogen atoms", "what_changes": "the reagent", "here": "SOCl₂"}], "method": {"slab": "The slab was cut from the bulk crystal, with two sheets of tetrahedra. Its lowest layers are held at the bulk's places, and their cut bonds are capped with H. Its top was annealed with the learned potential PET-MAD-S 1.6, and r²SCAN+rVV10 then chose among several forms. For this record DFT relaxed all but the 40 held atoms of the slab's 104 (Si₃₂H₈O₅₆F₈), in a periodic cell of 12.86 by 12.86 Å at 99° (1.63 nm²) that is 25 Å high.", "dft": "Plane-wave PAW DFT, with a cutoff of 570 eV (around which the plane waves fade out), the Γ point alone, Gaussian smearing of 0.02 eV and a dipole correction. Each gas is one molecule in a box, at the same cutoff. Structures were converged on r²SCAN+rVV10's own forces, to 0.03 eV/Å unless a doubt says otherwise, by our optimiser, in which a learned potential only chooses the next point. Each energy is then a single point with a search for lower electronic states, magnetic ones included. The values in HSE06-D3(BJ), rev-vdW-DF2, RPBE and ωB97M-V are such single points on r²SCAN+rVV10's structures, and not those methods' own minima or saddles. RPBE has no dispersion term, so can put a state that dispersion binds, as it does a large adsorbed molecule, far too high.", "search": "Paths were searched with the potential PET-MAD (PET-MAD-S 1.6, learned from r²SCAN without spin), with D3(BJ) added. From 2 choices of reacting atoms it relaxed 224 poses with the bonds half made, tried to climb from 33 of them to saddles, and drove the bonds from 20 other starts, and found 19 paths, repeats included. 5 of the lowest paths were then tried in DFT. The record gives one that runs downhill from the gas if there is one, and otherwise the lowest, preferring those without side reactions. Each saddle has a negative curvature in DFT, and was followed down on both sides. A lower path, or another reaction altogether, may exist. Any barrier between the gas and the path's start wasn't searched for in DFT. Where a path's products lie above its saddle, it was ranked mostly by their energy in the potential. The potential also searched for deeper bound states, from about 30 starts in which the ligand had already passed. By the potential, none was deep enough for its rise to the products to exceed the path's largest.", "clusters": "A value “on a cluster” is the slab's in ωB97M-V, plus the named method's less ωB97M-V's on H3Cl2FO4SSi, which is cut from each structure around the reacting atoms, with H on its 3 cut bonds. A gas is its own cluster. Those runs are the DFT code's, all-electron and scalar-relativistic, with the functionals in x2c-TZVPPall with added diffuse functions, and with no counterpoise correction. CCSD(T) is on restricted Hartree–Fock orbitals, with a frozen core and frozen natural orbitals, in x2c-TZVPPall, and MP2 adds the step to x2c-QZVPPall with diffuse functions, without extrapolating. Whatever the cluster leaves out, such as most of a molecule's binding by dispersion, stays the hybrid's. As a test of the cut, the change from r²SCAN+rVV10 to ωB97M-V in the barrier differs by 0.15 eV between cluster and slab, or 6% of that value.", "zero_point_terms": "They are harmonic, from the vibrations of 9 atoms at and around the reacting bonds, with all the others held.", "warnings": "The optimiser's points go through the program's interface for dynamics, which can warn of a trajectory's energy whenever the search jumps to an unrelated structure. A real change of electronic state at a given structure shows against its single point, and is then listed as a doubt."}, "known_errors": ["This sort missed our check against the temperatures at which chlorosilanes begin to exchange Cl for F on fluoride powders, which tests only an order. Over 14 cases, the path's highest point over the free reagent in r²SCAN+rVV10 put 16 of 22 like pairs (73%) in the measured order, where the mark was 75% and chance gives 50%. No other reagent or sort of surface was tested. Si(CH₃)₄, which doesn't react, lay above SiCl₄ on 5 of the 5 fluorides that have both values, where the mark was 5 of 6. No single step's measured barrier was found.", "A search with twice the effort and another seed led DFT to a highest saddle or a product over 0.1 eV lower in 8 of 28 repeated cases (by up to 1.19 eV), and to another sort of outcome in 3. On bare oxides alone, it found a lower one in 4 of 7. A finer k-mesh changed 14 cases' energies by 0.003 eV on average (0.4% of their mean size), and by at most 0.01.", "Molecules and crystals passed our check of the changes between like cases, against measured or tabulated enthalpies, which include the vibrations that these energies lack. r²SCAN+rVV10's mean errors, with their shares of the enthalpies' mean size, were 0.17 eV (5%) for 19 sublimations of halides, 0.10 eV (9%) for 13 gaseous dimers and adducts, 0.31 eV (33%) for 9 gas reactions that each exchange two to four F for Cl (half of it from InF₃ alone) and 0.33 eV (35%) for 4 reactions that form gaseous acetylacetonates. In the first two groups its values mostly lie above the enthalpies. On r²SCAN+rVV10's structures the four shares were 4, 8, 50 and 52% in HSE06-D3(BJ); 11, 10, 39 and 46% in rev-vdW-DF2; 43, 42, 41 and 53% in RPBE; 4, 5, 35 and 24% in ωB97M-V.", "Energies are electronic ones, extrapolated to no smearing, with no zero-point, thermal or entropy terms and no spin–orbit coupling. They hold for this slab and coverage, and the slab's size wasn't varied for this case."], "reacting_bonds": {"site_and_mechanism": "S goes to a terminal F of the same Si atom", "bonds_to_form": ["Cl108–Si82", "S105–F102"], "bonds_to_break": ["S105–Cl108"], "bonds_free_to_break_or_stay": ["F102–Si82"]}, "outcome": "One saddle was found on the path.", "values": [{"quantity": "barrier", "definition": "The energy of the saddle less that of the adsorbed complex. The path itself starts 0.05 eV above the latter, and no barrier between those two was calculated.", "eV": {"r²SCAN+rVV10": 2.36, "CCSD(T) on a cluster": 2.58, "HSE06-D3(BJ)": 2.54, "rev-vdW-DF2": 2.24, "RPBE": 2.52, "ωB97M-V": 2.39}, "agreement": "The slab's 4 methods with dispersion span 0.30 eV, or 13% of r²SCAN+rVV10's value.", "zero_point_term_to_add_eV": {"r²SCAN+rVV10": -0.03}}, {"quantity": "saddle's energy from the gas", "definition": "The energy of the saddle less that of the reactants apart. It's negative where the saddle lies below the gas's level.", "eV": {"r²SCAN+rVV10": 2.0, "CCSD(T) on a cluster": 2.24, "HSE06-D3(BJ)": 2.18, "rev-vdW-DF2": 1.95, "RPBE": 2.76, "ωB97M-V": 2.03}, "agreement": "The slab's 4 methods with dispersion agree on the sign, and span 0.23 eV, or 12% of r²SCAN+rVV10's value. RPBE, without dispersion, has the same sign as r²SCAN+rVV10.", "zero_point_term_to_add_eV": {"r²SCAN+rVV10": -0.01}}, {"quantity": "reverse barrier", "definition": "The energy of the saddle less that of the path's end.", "eV": {"r²SCAN+rVV10": 1.72, "CCSD(T) on a cluster": 1.93, "HSE06-D3(BJ)": 1.98, "rev-vdW-DF2": 1.61, "RPBE": 2.11, "ωB97M-V": 1.88}, "agreement": "The slab's 4 methods with dispersion span 0.37 eV, or 22% of r²SCAN+rVV10's value.", "zero_point_term_to_add_eV": {"r²SCAN+rVV10": -0.02}}, {"quantity": "largest rise", "definition": "Each method's own largest rise from one state to a later one, between the reactants and the products, among the states that it calculated. In r²SCAN+rVV10 it's from the adsorbed complex to the saddle.", "eV": {"r²SCAN+rVV10": 2.36, "CCSD(T) on a cluster": 2.58, "HSE06-D3(BJ)": 2.54, "rev-vdW-DF2": 2.24, "RPBE": 2.76, "ωB97M-V": 2.39}, "agreement": "The slab's 4 methods with dispersion span 0.30 eV, or 13% of r²SCAN+rVV10's value.", "zero_point_term_to_add_eV": {"r²SCAN+rVV10": -0.03}}, {"quantity": "adsorption energy", "definition": "The energy of the adsorbed complex less that of the reactants apart. It's negative where the gas binds, before it reacts. Only places near the reacting sites were searched.", "eV": {"r²SCAN+rVV10": -0.36, "CCSD(T) on a cluster": -0.34, "HSE06-D3(BJ)": -0.37, "rev-vdW-DF2": -0.28, "RPBE": 0.24, "ωB97M-V": -0.36}, "agreement": "The slab's 4 methods with dispersion agree on the sign, and span 0.09 eV, or 25% of r²SCAN+rVV10's value. RPBE, without dispersion, has the opposite sign to r²SCAN+rVV10.", "zero_point_term_to_add_eV": {"r²SCAN+rVV10": 0.01}}, {"quantity": "reaction energy", "definition": "The energy of the products apart less that of the reactants apart. It's negative where the step releases energy. The surface after was relaxed from this path's end, and may not be in its lowest form.", "eV": {"r²SCAN+rVV10": 0.48, "CCSD(T) on a cluster": 0.5, "HSE06-D3(BJ)": 0.4, "rev-vdW-DF2": 0.5, "RPBE": 0.53, "ωB97M-V": 0.34}, "agreement": "The slab's 4 methods with dispersion agree on the sign, and span 0.16 eV, or 33% of r²SCAN+rVV10's value. RPBE, without dispersion, has the same sign as r²SCAN+rVV10.", "zero_point_term_to_add_eV": {"r²SCAN+rVV10": -0.01}}, {"quantity": "reaction energy before anything leaves", "definition": "The energy of the path's end less that of the reactants apart.", "eV": {"r²SCAN+rVV10": 0.28, "CCSD(T) on a cluster": 0.31, "HSE06-D3(BJ)": 0.2, "rev-vdW-DF2": 0.34, "RPBE": 0.65, "ωB97M-V": 0.15}, "agreement": "The slab's 4 methods with dispersion agree on the sign, and span 0.19 eV, or 68% of r²SCAN+rVV10's value. RPBE, without dispersion, has the same sign as r²SCAN+rVV10.", "zero_point_term_to_add_eV": {"r²SCAN+rVV10": 0.0}}, {"quantity": "desorption energy of what leaves", "definition": "The energy of the products apart less that of the path's end. It includes the surface's relaxation afterwards, and no barrier to it was searched for.", "eV": {"r²SCAN+rVV10": 0.2, "CCSD(T) on a cluster": 0.19, "HSE06-D3(BJ)": 0.2, "rev-vdW-DF2": 0.15, "RPBE": -0.12, "ωB97M-V": 0.19}, "agreement": "The slab's 4 methods with dispersion agree on the sign, and span 0.05 eV, or 25% of r²SCAN+rVV10's value. RPBE, without dispersion, has the opposite sign to r²SCAN+rVV10.", "zero_point_term_to_add_eV": {"r²SCAN+rVV10": -0.01}}], "rate_constants": {"about": "log₁₀ of rates in s⁻¹ over one saddle at one site, by harmonic transition-state theory. Each takes its method's energies, and r²SCAN+rVV10's quantum vibrations of the atoms that the zero-point terms cover, with those under 50 cm⁻¹ raised to that. The spread is that of the methods with dispersion. It isn't the whole error, since tunnelling, other paths, anharmonic motion and the other atoms' entropy are left out. None is given where a barrier is too low for the theory, or from a molecule that the method binds by under 3kT. They haven't been checked against measurements, and aren't rates of growth or etching.", "tables": [{"of": "From the gas over the saddle. It's for a free site and an ideal gas at 1 Torr, and holds while adsorbed molecules mostly desorb again. None is given where they would mostly fill the site.", "rates": [{"celsius": 150, "log10_per_second": {"r²SCAN+rVV10": -23.6, "CCSD(T) on a cluster": -26.4, "HSE06-D3(BJ)": -25.7, "rev-vdW-DF2": -23.1, "RPBE": -32.7, "ωB97M-V": -24.0}, "spread_in_decades": 3.3}, {"celsius": 250, "log10_per_second": {"r²SCAN+rVV10": -18.9, "CCSD(T) on a cluster": -21.2, "HSE06-D3(BJ)": -20.6, "rev-vdW-DF2": -18.5, "RPBE": -26.3, "ωB97M-V": -19.2}, "spread_in_decades": 2.7}, {"celsius": 350, "log10_per_second": {"r²SCAN+rVV10": -15.7, "CCSD(T) on a cluster": -17.6, "HSE06-D3(BJ)": -17.1, "rev-vdW-DF2": -15.3, "RPBE": -21.9, "ωB97M-V": -16.0}, "spread_in_decades": 2.3}]}, {"of": "From the adsorbed complex over the saddle. The molecule can desorb instead, so this doesn't rank gases by how readily they react.", "rates": [{"celsius": 150, "log10_per_second": {"r²SCAN+rVV10": -16.0, "CCSD(T) on a cluster": -18.6, "HSE06-D3(BJ)": -18.2, "rev-vdW-DF2": -14.6, "RPBE": null, "ωB97M-V": -16.4}, "spread_in_decades": 4.0}, {"celsius": 250, "log10_per_second": {"r²SCAN+rVV10": -10.7, "CCSD(T) on a cluster": -12.8, "HSE06-D3(BJ)": -12.4, "rev-vdW-DF2": -9.5, "RPBE": null, "ωB97M-V": -11.0}, "spread_in_decades": 3.3}, {"celsius": 350, "log10_per_second": {"r²SCAN+rVV10": -7.1, "CCSD(T) on a cluster": -8.8, "HSE06-D3(BJ)": -8.5, "rev-vdW-DF2": -6.1, "RPBE": null, "ωB97M-V": -7.3}, "spread_in_decades": 2.7}]}, {"of": "Backwards from the path's end over the saddle. The molecule can desorb instead, so this doesn't rank gases by how readily they react.", "rates": [{"celsius": 150, "log10_per_second": {"r²SCAN+rVV10": -8.7, "CCSD(T) on a cluster": -11.3, "HSE06-D3(BJ)": -11.8, "rev-vdW-DF2": -7.5, "RPBE": null, "ωB97M-V": -10.7}, "spread_in_decades": 4.3}, {"celsius": 250, "log10_per_second": {"r²SCAN+rVV10": -4.9, "CCSD(T) on a cluster": -6.9, "HSE06-D3(BJ)": -7.4, "rev-vdW-DF2": -3.8, "RPBE": null, "ωB97M-V": -6.4}, "spread_in_decades": 3.6}, {"celsius": 350, "log10_per_second": {"r²SCAN+rVV10": -2.2, "CCSD(T) on a cluster": -3.9, "HSE06-D3(BJ)": -4.3, "rev-vdW-DF2": null, "RPBE": null, "ωB97M-V": -3.5}}]}]}, "states": {"about": "All of these are r²SCAN+rVV10's, unless a key names another method. An atom's number is its place in the cell, and a bonded neighbour is any atom within about 1.3 times the sum of the covalent radii, which at a saddle can be a mere contact. Energies count from the surface before the step, with any arriving gas far away. An imaginary wavenumber is from DFT's curvature along a direction that the optimiser's model gave, so its size is a lower limit. Stiff vibrations are the harmonic ones above 1300 cm⁻¹, of the atoms around the reacting bonds alone. A slab's gap and edges are those of the whole thin slab at its k-points, surface states and underside included, so they aren't the material's own. Where a molecule has no bound empty level, its LUMO is a state of its box. The dipole is the whole cell's, and is positive where its positive end is on top.", "in_order": [{"state": "the surface before the step", "is": "a minimum", "lengths_Å": {"F102–Si82": 1.57}, "bonded_neighbours_Å": {"Si82": "F102 1.57, O86 1.61, O80 1.61, O58 1.62", "F102": "Si82 1.57"}, "bader_charges_e": {"Si82": 3.37, "F102": -0.86}, "gap_eV": {"r²SCAN+rVV10": 7.07, "HSE06-D3(BJ)": 8.23}, "band_edges_from_the_vacuum_eV": {"r²SCAN+rVV10": {"highest_filled": -9.39, "lowest_empty": -2.32}, "HSE06-D3(BJ)": {"highest_filled": -10.29, "lowest_empty": -2.06}}, "dipole_e_Å": -1.07}, {"state": "the arriving gas", "is": "a molecule of SOCl₂", "lengths_Å": {"S105–Cl108": 2.09}, "bonded_neighbours_Å": {"S105": "O106 1.44, Cl107 2.09, Cl108 2.09", "Cl108": "S105 2.09"}, "bader_charges_e": {"S105": 1.76, "Cl108": -0.27}, "homo_lumo_gap_eV": {"r²SCAN+rVV10": 4.44, "HSE06-D3(BJ)": 5.38}}, {"state": "the adsorbed complex", "is": "a minimum off the path, the lowest that was found with the gas whole, which may lie at another site", "energy_eV": -0.36, "lengths_Å": {"S105–Cl108": 2.09, "Cl107–Si82": 3.65, "Cl108–F99": 3.22}, "bonded_neighbours_Å": {"Si82": "F102 1.57, O86 1.61, O80 1.61, O58 1.61", "F99": "Si75 1.57", "S105": "O106 1.44, Cl108 2.09, Cl107 2.12", "Cl107": "S105 2.12", "Cl108": "S105 2.09"}, "bader_charges_e": {"Si82": 3.37, "F99": -0.86, "S105": 1.77, "Cl107": -0.28, "Cl108": -0.26, "sum over the atoms from the gas": 0.02}, "gap_eV": {"r²SCAN+rVV10": 4.36, "HSE06-D3(BJ)": 5.33}, "dipole_e_Å": -1.13}, {"state": "the path's start", "is": "a minimum", "energy_eV": -0.31, "lengths_Å": {"Cl108–Si82": 4.18, "S105–F102": 3.24, "S105–Cl108": 2.13, "F102–Si82": 1.57}}, {"state": "the saddle", "is": "a saddle", "energy_eV": 2.0, "lengths_Å": {"Cl108–Si82": 2.14, "S105–F102": 2.18, "S105–Cl108": 2.95, "F102–Si82": 1.85}, "angles_deg": {"S105–Cl108–Si82": 91, "F102–Si82–Cl108": 80, "Cl108–S105–F102": 58, "Si82–F102–S105": 131}, "imaginary_wavenumber_per_cm": 238, "stiff_vibrations_per_cm": [1304], "bonded_neighbours_Å": {"Si82": "O58 1.64, O80 1.65, O86 1.66, F102 1.85, Cl108 2.14", "F102": "Si82 1.85", "S105": "O106 1.43, Cl107 2.01", "Cl108": "Si82 2.14"}, "bader_charges_e": {"Si82": 3.31, "F102": -0.76, "S105": 1.94, "Cl108": -0.7}, "gap_eV": {"r²SCAN+rVV10": 1.64, "HSE06-D3(BJ)": 2.61}, "dipole_e_Å": -0.3}, {"state": "the path's end", "is": "a minimum", "energy_eV": 0.28, "lengths_Å": {"Cl108–Si82": 2.01, "S105–F102": 1.62, "S105–Cl108": 4.05, "F102–Si82": 5.15}, "stiff_vibrations_per_cm": [1302], "bonded_neighbours_Å": {"Si82": "O86 1.61, O80 1.61, O58 1.62, Cl108 2.01", "F102": "S105 1.62", "S105": "O106 1.43, F102 1.62, Cl107 2.08", "Cl108": "Si82 2.01"}, "bader_charges_e": {"Si82": 3.3, "F102": -0.68, "S105": 2.2, "Cl108": -0.77}, "gap_eV": {"r²SCAN+rVV10": 5.14, "HSE06-D3(BJ)": 6.19}, "dipole_e_Å": -0.85}, {"state": "the surface after the step", "is": "a minimum", "lengths_Å": {"Cl108–Si82": 2.01}, "bonded_neighbours_Å": {"Si82": "O86 1.61, O80 1.61, O58 1.62, Cl108 2.01", "Cl108": "Si82 2.01"}, "bader_charges_e": {"Si82": 3.3, "Cl108": -0.77}, "gap_eV": {"r²SCAN+rVV10": 6.83, "HSE06-D3(BJ)": 7.82}, "band_edges_from_the_vacuum_eV": {"r²SCAN+rVV10": {"highest_filled": -9.06, "lowest_empty": -2.23}, "HSE06-D3(BJ)": {"highest_filled": -9.79, "lowest_empty": -1.97}}, "dipole_e_Å": -0.99}, {"state": "the leaving gas", "is": "a molecule of SOClF", "lengths_Å": {"S105–F102": 1.61}, "stiff_vibrations_per_cm": [1302], "bonded_neighbours_Å": {"F102": "S105 1.61", "S105": "O106 1.43, F102 1.61, Cl107 2.09"}, "bader_charges_e": {"F102": -0.67, "S105": 2.21}, "homo_lumo_gap_eV": {"r²SCAN+rVV10": 5.14, "HSE06-D3(BJ)": 6.18}}]}, "structures": {"about": "Positions in Å of the reacting groups and the atoms that hold them, with the vacuum along +z. The minima and saddles are r²SCAN+rVV10's. The slab is periodic in its plane, so two bonded atoms may be printed a cell apart.", "the path's start": "O58 3.66 1.53 11.72; O80 2.17 3.57 12.40; Si82 3.49 2.73 12.79; O86 4.78 3.69 12.83; F102 3.31 2.12 14.22; S105 5.52 0.88 16.24; O106 6.31 0.10 17.15; Cl107 4.45 2.27 17.37; Cl108 6.82 2.25 15.27", "the saddle": "O58 3.79 1.59 11.78; O80 2.25 3.66 12.43; Si82 3.45 2.67 12.96; O86 4.72 3.73 12.81; F102 2.11 1.52 13.52; S105 1.72 0.62 15.46; O106 2.60 -0.04 16.37; Cl107 0.96 2.27 16.31; Cl108 4.08 2.33 14.98", "the path's end": "O58 3.67 1.58 11.70; O80 2.19 3.60 12.38; Si82 3.49 2.74 12.81; O86 4.78 3.71 12.84; F102 0.80 -1.02 15.09; S105 1.21 -0.95 16.65; O106 2.60 -0.65 16.69; Cl107 0.16 0.82 17.03; Cl108 3.22 1.93 14.63"}, "run_times": ["search for a molecule's low forms with the learned potential OrbMol-v2, 2 runs (4 atoms): 10 to 12 s each on 8 vCPUs (AMD EPYC).", "search for the step's paths with the learned potential PET-MAD and D3(BJ) (108 atoms): 4,632 s on 16 vCPUs (AMD EPYC).", "r²SCAN+rVV10 relaxation, with the learned potential PET-MAD choosing the steps, 7 runs (104 to 108 atoms): 36 to 145 s each on 16 vCPUs (AMD EPYC, Intel Xeon).", "r²SCAN+rVV10 single point, with a search for lower electronic states, 10 runs (104 to 108 atoms): 45 to 310 s each on 16 vCPUs (AMD EPYC, AMD EPYC 9755, Intel Xeon, Intel Xeon 6975P-C).", "r²SCAN+rVV10 relaxation of a molecule in the DFT code, with the learned potential PET-MAD choosing the steps, 3 runs (4 atoms): 16 to 66 s each on 8 vCPUs (AMD EPYC, Intel Xeon).", "r²SCAN+rVV10 single point of a molecule in the DFT code, with a search for lower electronic states, 5 runs (4 atoms): 19 to 79 s each on 8 vCPUs (AMD EPYC, Intel Xeon).", "r²SCAN+rVV10 search for saddles and their ends in the DFT code, with the learned potential PET-MAD choosing the steps (108 atoms): 1,450 s on 16 vCPUs (Intel Xeon).", "rev-vdW-DF2 single point of a molecule in the DFT code, with a search for lower electronic states, 4 runs (4 atoms): 14 to 41 s each on 8 vCPUs (AMD EPYC, AMD EPYC 9755).", "RPBE single point of a molecule in the DFT code, with a search for lower electronic states, 4 runs (4 atoms): 9 to 23 s each on 8 vCPUs (AMD EPYC, AMD EPYC 9755).", "HSE06-D3(BJ) single point of a molecule in the DFT code, with a search for lower electronic states, 4 runs (4 atoms): 22 to 63 s each on 8 vCPUs (AMD EPYC, Intel Xeon).", "ωB97M-V single point of a molecule in the DFT code, with a search for lower electronic states, 4 runs (4 atoms): 43 to 164 s each on 8 vCPUs (AMD EPYC, AMD EPYC 9755).", "rev-vdW-DF2 single point, with a search for lower electronic states, 3 runs (104 atoms): 32 to 58 s each on 16 vCPUs (AMD EPYC).", "RPBE single point, with a search for lower electronic states, 3 runs (104 atoms): 19 to 37 s each on 16 vCPUs (AMD EPYC).", "HSE06-D3(BJ) single point, with a search for lower electronic states, 2 runs (104 atoms): 16 to 18 s each on one H200.", "ωB97M-V single point, with a search for lower electronic states, 2 runs (104 atoms): 29 to 30 s each on one H200.", "rev-vdW-DF2 single points on 4 structures in the DFT code, with a search for lower electronic states (108 atoms): 274 s on 16 vCPUs (AMD EPYC).", "RPBE single points on 4 structures in the DFT code, with a search for lower electronic states (108 atoms): 221 s on 16 vCPUs (Intel Xeon).", "HSE06-D3(BJ) single points on 4 structures in the DFT code, with a search for lower electronic states (108 atoms): 58 s on one H100.", "ωB97M-V single points on 4 structures in the DFT code, with a search for lower electronic states (108 atoms): 134 s on one H100.", "r²SCAN+rVV10 force constants by finite differences in the DFT code, 5 runs (104 to 108 atoms): 197 to 875 s each on 16 vCPUs (AMD EPYC, Intel Xeon, Intel Xeon 6975P-C).", "r²SCAN+rVV10 force constants by finite differences in the DFT code, 2 runs (4 atoms): 74 to 232 s each on 8 vCPUs (AMD EPYC, Intel Xeon).", "search for bound states with the learned potential PET-MAD and D3(BJ) (108 atoms): 218 s on 16 vCPUs (AMD EPYC).", "HSE06-D3(BJ) single point, with a search for lower electronic states (104 atoms): 127 s on 16 vCPUs (AMD EPYC).", "ωB97M-V single point, with a search for lower electronic states (104 atoms): 360 s on 16 vCPUs (AMD EPYC).", "search for low forms with the learned potential PET-MAD and D3(BJ) (104 atoms): 664 s on 16 vCPUs (AMD EPYC).", "r²SCAN+rVV10 relaxation of a molecule in the DFT code, with the learned potential OrbMol-v2 choosing the steps, 2 runs (4 atoms): 31 to 32 s each on 16 vCPUs (AMD EPYC).", "single points of a molecule or a capped cluster in HSE06-D3(BJ), ωB97M-V, r²SCAN+rVV10, in a triple-zeta basis, in the DFT code, 7 runs (4 to 12 atoms): 3 to 25 s each on 8 vCPUs (AMD EPYC, AMD EPYC 9755, Intel Xeon).", "CCSD(T) of a molecule or a capped cluster in a triple-zeta basis, with MP2 in a quadruple-zeta one, in the DFT code, 4 runs (4 to 8 atoms): 9 to 58 s each on 8 vCPUs (AMD EPYC, AMD EPYC 9755, Intel Xeon).", "CCSD(T) of a molecule or a capped cluster in a triple-zeta basis, with MP2 in a quadruple-zeta one, in the DFT code, 3 runs (12 atoms): 70 to 132 s each on 16 vCPUs (Intel Xeon)."]}